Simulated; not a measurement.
{"step": "CH2N* → CH2* + N*", "face": "Pt(111)", "about": "Part of a network of reactions for the thermal atomic layer deposition of Pt on itself. The slab was cut from the crystal at rev-vdW-DF2's lattice (a = 3.954 Å), and is 6.8 Å thick, with its lowest 50% of atoms held. In rev-vdW-DF2's tests of this slab with Cl, CO and an adatom, a finer k-mesh than the energies' moved an energy of adsorption by up to 0.02 eV (1.5%), a wider cell (where the site was the same) by 0.03 eV (1.7%), and more held layers by 0.04 eV (2.7%), where the percentages are of those energies' mean size.", "method": "Plane-wave PAW DFT in our DFT code. rev-vdW-DF2 made the structures and vibrations, from starts that learned potentials proposed, and r²SCAN+rVV10, optB88-vdW and RPBE are single points on those structures. optB88-vdW is close kin to rev-vdW-DF2, so their agreement shows little, and RPBE has no dispersion, so it binds large fragments too weakly. A star marks what is adsorbed. Each fragment is alone in its cell on a clean face, where a film that grows is crowded and rough. Energies are electronic, with no zero-point energy unless they say so. The slab is Pt76, with its lowest 38 atoms held, in a cell of 1.29 nm² by 22.5 Å, with a dipole correction. Its k-mesh is 2×2 shifted for structures and 3×3 shifted for energies, which are extrapolated from a Gaussian smearing of 0.2 eV. Each energy had a search for lower electronic states. rev-vdW-DF2's also tested for a magnet, and the other methods have spin only where it found one. Wavenumbers are with the slab held still, so by the reduced mass the stretch of a bond to one of its atoms is too low, by up to about half where that atom is much the lighter. Reactants and products are each at their lowest found, and apart, from runs that aren't among those timed here. Atoms count as bonded within 1.22 times the sum of their covalent radii plus 0.1 Å, and hollows of different stacking aren't told apart.", "search": "The learned potential PET-MAD began 18 scans and 40 guesses with the bonds half made, and refined the lowest, which it also tried at 24 other places. Another learned potential climbed from 32 copies of the lowest tops. DFT tried 3 of the lowest paths, and a lower one may exist. Moves between sites and conformers are taken to be faster than the step. One calculator jumped between all these structures, which is the likely cause of any warning on its trajectory's energy.", "known_errors": ["Against 15 barriers of small molecules on Ru, Rh, Ir and NiAl, derived from measurements (three are those of functionals that match molecular beams, one of them RPBE), the mean absolute error was 0.41 eV (46% of the mean size) in rev-vdW-DF2, 0.50 (55%) in r²SCAN+rVV10, 0.35 (39%) in optB88-vdW and 0.16 (18%) in RPBE. On average rev-vdW-DF2 put the 7 from the gas 0.56 eV (77%) too low, the 5 splittings on the surface 0.29 eV (31%) too low and the 3 recombinations 0.28 eV (22%) too high. In rev-vdW-DF2, 29 differences between them of over 0.2 eV (0.87 on average) were 58% off, and 86% had the right sign. So rev-vdW-DF2 missed our pass mark (0.2 eV and 25%, with differences under 50% off and 85% right in sign). RPBE met it. Trends between faces are barely tested. No measured case had a halogen, a precursor or a large ligand, or was on Mo or a silicide.", "A random 162 steps were searched again on PET-MAD alone, about three times as hard and from another seed. In rev-vdW-DF2 its top was over 0.1 eV lower (about 14% of a typical barrier) in 24, and that much higher in 11. Only 10 of the lower ones were converged saddles that lead to the products, and those were at most 0.5 eV lower.", "As a test of the program alone, VASP made r²SCAN+rVV10 single points on the same structures for 1099 steps of smaller fragments without spin. Its barriers differed from our DFT code's by a mean 0.004 eV (0.6% of their mean size), and by at most 0.03."], "outcome": "The top is a saddle that was converged on DFT's forces, with a negative curvature along its mode. DFT relaxations from its two sides gave the structures before and after it. Those could stop at 0.05 eV/Å, so either may be a shelf and no true minimum.", "top_above_the_reactants_eV": {"rev-vdW-DF2": 1.8, "r²SCAN+rVV10": 1.93, "optB88-vdW": 1.76, "RPBE": 1.71, "range": "0.22 eV, 12% of their mean size (0.17 eV without RPBE)"}, "reaction_energy_eV": {"rev-vdW-DF2": 0.29, "r²SCAN+rVV10": 0.25, "optB88-vdW": 0.29, "RPBE": 0.23, "range": "0.06 eV, 23% of their mean size (0.04 eV without RPBE)", "signs": "agree"}, "rates": {"about": "By transition-state theory, at kT/h over the highest in free energy of the top and the two sides, with no tunnelling, diffusion or count of equivalent paths. Where two fragments meet, a constant is per site, and is to be multiplied by both coverages. The adsorbate's atoms vibrate harmonically on a rigid slab, with imaginary modes and those under 50 cm⁻¹ raised to that, which understates the entropy of what is loosely bound.", "°C": [200, 300, 400], "forward": {"rev-vdW-DF2_zero_point_change_to_the_top_eV": -0.09, "rev-vdW-DF2_prefactor_over_the_top_at_300_°C_per_s": "1.3e+13", "log10_rate_constant_per_s": {"rev-vdW-DF2": [-5.2, -1.9, 0.4], "r²SCAN+rVV10": [-6.6, -3.1, -0.6], "optB88-vdW": [-4.7, -1.6, 0.7], "RPBE": [-4.2, -1.1, 1.0], "range": [2.4, 2.0, 1.6], "range_without_RPBE": [1.9, 1.5, 1.3]}}, "backward": {"rev-vdW-DF2_zero_point_change_to_the_top_eV": -0.03, "rev-vdW-DF2_prefactor_over_the_top_at_300_°C_per_s": "1.2e+13", "log10_rate_constant_per_s": {"rev-vdW-DF2": [-2.8, 0.0, 2.0], "r²SCAN+rVV10": [-4.6, -1.5, 0.7], "optB88-vdW": [-2.4, 0.4, 2.3], "RPBE": [-2.4, 0.3, 2.2], "range": [2.2, 1.9, 1.6], "range_without_RPBE": [2.2, 1.9, 1.6]}}}, "in_rev-vdW-DF2": {"apart": {"CH2N*": "C to 1 Pt; N to 3 Pt", "CH2*": "C to 2 Pt", "N*": "N to 3 Pt"}, "along_the_path": {"before": {"eV_against_the_top_on_the_structures_mesh": -1.39, "parting_C1–N4_Å": 1.38, "bonded": "C to 1 Pt; N to 2 Pt"}, "top": {"eV_against_the_top_on_the_structures_mesh": 0.0, "parting_C1–N4_Å": 2.05, "bonded": "C to 1 Pt; N to 3 Pt"}, "after": {"eV_against_the_top_on_the_structures_mesh": -1.44, "parting_C1–N4_Å": 3.65, "bonded": "C to 2 Pt; N to 3 Pt"}}, "at_the_top": {"bonds_to_the_slab_Å": {"C1–Pt(s)": [1.96], "N4–Pt(s)": [1.98, 1.98, 2.09]}, "own_bonds_Å": {"C1–H2": 1.09, "C1–H3": 1.09}, "bader_charge_e": -0.49, "bader_charges_e": {"C1": -0.03, "H2": 0.09, "H3": 0.09, "N4": -0.65}, "work_function_eV": {"clean": 5.95, "with_it": 5.58}, "d_band_centre_of_the_bonded_atoms_when_clean_eV": -2.18, "largest_move_of_a_slab_atom_Å": 0.29, "wavenumbers_cm-1": "438i 152 248 468 471 588 647 734 927 1326 3002 3114", "structure_Å": "C1 0.00 0.00 1.94; H2 0.21 -0.91 2.51; H3 -0.01 0.93 2.51; N4 1.86 0.21 1.12; Pt(s) -1.03 -0.13 0.28; Pt(s) 1.50 -1.38 -0.01; Pt(s) 1.15 1.67 -0.01; Pt(s) 3.72 0.42 0.19"}}, "run_times": ["a search for a fragment's poses with the learned potential PET-MAD (80 atoms): 413 s on 16 vCPUs (Intel Xeon).", "a search for a step's saddles with the learned potential PET-MAD (80 atoms): 1,265 s on 16 vCPUs (Intel Xeon).", "rev-vdW-DF2 search for a saddle and its ends in our DFT code, with the learned potential PET-MAD choosing the steps (80 atoms): 974 s on 16 vCPUs (AMD EPYC).", "rev-vdW-DF2 relaxation of a slab in our DFT code (76 atoms): 85 s on 16 vCPUs (Intel Xeon).", "rev-vdW-DF2 single point on a slab in our DFT code, with a search for lower electronic states, 3 runs (76 to 80 atoms): 46 to 482 s each on 16 vCPUs (AMD EPYC, Intel Xeon).", "r²SCAN+rVV10 single point on a slab in our DFT code, with a search for lower electronic states, 2 runs (76 to 80 atoms): 208 to 446 s each on 16 vCPUs (AMD EPYC, Intel Xeon).", "optB88-vdW single point on a slab in our DFT code, with a search for lower electronic states, 2 runs (76 to 80 atoms): 71 to 241 s each on 16 vCPUs (AMD EPYC, Intel Xeon).", "RPBE single point on a slab in our DFT code, with a search for lower electronic states, 2 runs (76 to 80 atoms): 75 to 78 s each on 16 vCPUs (AMD EPYC).", "searches for saddles and their ends with a learned potential, and not DFT (80 atoms): 15 s on one shared H100.", "rev-vdW-DF2 force constants of an adsorbate by finite differences in our DFT code (80 atoms): 478 s on 16 vCPUs (AMD EPYC)."]}